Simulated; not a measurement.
{"formula": "CaSn2GeTe4", "space_group": "P2/m", "property": "effective masses", "method": {"name": "r²SCAN+rVV10 without spin–orbit coupling or phonons, as the bare bands' conductivity masses, averaged over each edge's carriers at 300 K", "program": "The DFT code and BoltzTraP2 26.3.1", "known_error": "In our tests against HSE06 with spin–orbit coupling, r²SCAN's mean masses were 8% off for the electrons of 12 semiconductors and 13% off for the holes of nine, which were mostly too light."}, "notes": ["A carrier's mass is the harmonic mean over directions.", "The distance to the next band is the least at one k-point, among the states within 0.1 eV of the edge.", "Spin–orbit coupling on its heavy atoms can change the masses markedly.", "Coordinates of k are in the reciprocal axes of the conventional cell.", "The remaining notes are on the crystal's structure and ground state.", "The ground state's two gaps alone don't show whether spin–orbit coupling has inverted the bands.", "With spin–orbit coupling a gap in r²SCAN+rVV10 is usually too narrow, unless the bands are inverted, so it needn't be nearer the real one than the gap without."], "caution": "Some of these results are doubtful; see the notes after them.", "values": {"electron_mass_mₑ": 0.14, "electron_masses_by_direction_mₑ": {"at 4° from [10−1]": 0.1, "at 4° from [101]": 0.14, "along b": 0.26}, "electron_density_of_states_mass_mₑ": 0.61, "effective_density_of_conduction_states_at_300_K_per_cm3": 1.2e+19, "conduction_bottom_at": "Γ", "distance_to_the_next_conduction_band_eV": 0.0, "hole_mass_mₑ": 0.36, "hole_masses_by_direction_mₑ": {"along a": 0.31, "along b": 0.37, "normal to the ab plane": 0.41}, "hole_density_of_states_mass_mₑ": 0.34, "effective_density_of_valence_states_at_300_K_per_cm3": 4.9e+18, "valence_top_at": "zone-boundary point k = (0.5, 0, 0)", "distance_to_the_next_valence_band_eV": 1.19}, "structure": {"cell": {"a": 7.672, "b": 4.413, "c": 7.689, "beta": 109.41}, "sites": [["Ca", "1a", 0, 0, 0], ["Sn", "1e", 0.5, 0.5, 0], ["Sn", "1g", 0.5, 0, 0.5], ["Ge", "1f", 0, 0.5, 0.5], ["Te", "2m", 0.238, 0, 0.7386], ["Te", "2n", 0.2428, 0.5, 0.2552]], "relaxed_in": "r²SCAN+rVV10", "starting_structure": "a calculated one from the Alexandria database"}, "ground_state": {"method": "r²SCAN+rVV10", "program": "dft", "energy_above_hull_meV_per_atom": 60, "magnetic_order": "none"}, "notes_on_the_results": {"notes": ["HSE06 puts the conduction bottom at zone-boundary point k = (0.5, 0.5, −0.5), so the electrons' masses may differ from these.", "With spin–orbit coupling the conduction bottom is at the zone-boundary point k = (0.5, 0.5, −0.5), so the electrons' masses may differ from these.", "A check of the slopes at some points suggests that the interpolation makes the electrons about 12% too heavy.", "The remaining notes are on the crystal's structure and ground state.", "In r²SCAN+rVV10, a gap as narrow as this crystal's is often half the real one, or less."]}, "run_times": {"this_property": ["r²SCAN+rVV10 single point with band energies, 5 runs (8 atoms, 96 k-points): from 12 s (bands at 72 k-points) to 17 s (bands at 261 k-points) on 16 vCPUs (AMD EPYC), summing to 70 s.", "r²SCAN+rVV10 single point with band energies, 2 runs (8 atoms, 96 k-points): 13 s (bands at 18 k-points) and 16 s (bands at 1 k-point) on 4 vCPUs (AMD EPYC).", "BoltzTraP2, band interpolation and Boltzmann transport (8 atoms, 4 bands, 597 irreducible k-points): 30 s on 4 vCPUs (AMD EPYC).", "Together these used 23 vCPU-minutes."]}}